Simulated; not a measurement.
{"material": "amorphous Ge₁₄Se₄₈Te₃₈", "nominal_atomic_percent": {"Ge": 14.0, "Se": 48.0, "Te": 38.0}, "how_its_cells_were_made": "A learned potential (a NEP) cooled 6 melts of about 100 atoms (starting temperature 1200 K) at 0.7 K/ps, under 0.3 GPa, and another, PET-MAD, annealed them. VASP, in r²SCAN+rVV10 without spin, then relaxed each glass's atoms and volume at 0 K. The melts were cooled under a load, which was chosen to bring six trial glasses near their measured densities. So fast a quench leaves more disorder than a real glass has, and the composition may really crystallise or unmix.", "cell": "Number 6 of 6. One cell's values scatter about the glass's.", "atoms_in_the_cell": {"Ge": 14, "Se": 48, "Te": 38}, "structure": {"method": "A learned potential's quench, last relaxed in r²SCAN+rVV10 by our DFT code.", "cubic_cell_side_angstrom": 14.94, "positions_angstrom": {"Ge": [[3.83, 6.99, 10.32], [2.97, 1.36, 2.46], [5.44, 4.11, 2.66], [2.43, 1.46, 9.42], [1.18, 14.08, 4.7], [9.62, 7.44, 7.64], [14.64, 2.38, 3.73], [0.21, 1.63, 0.23], [7.07, 5.53, 9.35], [2.13, 9.68, 11.89], [9.96, 9.41, 4.74], [10.3, 6.63, 11.06], [1.02, 11.03, 4.4], [2.25, 3.87, 11.3]], "Se": [[7.89, 6.72, 11.27], [11.04, 7.48, 5.73], [4.82, 12.07, 12.73], [3.38, 14.77, 4.2], [13.52, 1.31, 1.96], [3.9, 5.42, 12.1], [5.08, 4.57, 4.98], [0.72, 14.8, 8.94], [9.4, 10.75, 6.65], [8.25, 8.62, 3.4], [8.79, 5.22, 7.76], [0.11, 12.77, 3.02], [7.66, 4.54, 1.83], [14.93, 0.98, 5.63], [14.14, 0.7, 13.28], [10.97, 7.52, 13.23], [9.95, 14.47, 7.68], [1.5, 12.37, 6.33], [0.1, 4.21, 12.26], [1.91, 3.73, 8.95], [5.93, 13.31, 1.35], [8.87, 10.3, 13.24], [12.65, 6.04, 14.02], [5.97, 3.47, 9.56], [13.93, 9.38, 1.36], [5.22, 6.73, 8.38], [1.3, 5.89, 5.5], [0.7, 7.75, 11.66], [1.3, 11.54, 10.68], [11.27, 4.52, 10.74], [5.24, 1.85, 1.98], [10.67, 2.57, 14.67], [4.11, 5.34, 1.14], [13.29, 4.12, 4.67], [1.74, 3.37, 2.96], [8.53, 1.4, 3.35], [2.1, 0.23, 0.59], [4.35, 9.15, 11.12], [4.24, 0.82, 8.05], [1.59, 6.99, 9.54], [2.26, 10.03, 14.24], [11.31, 11.98, 9.26], [11.06, 8.16, 9.43], [10.21, 2.78, 4.06], [14.41, 9.28, 4.8], [2.96, 1.64, 11.75], [7.16, 3.2, 13.2], [3.03, 10.14, 3.46]], "Te": [[3.65, 6.66, 4.73], [13.49, 6.15, 3.11], [14.66, 10.14, 9.14], [9.36, 4.42, 13.54], [10.21, 13.28, 3.68], [6.63, 10.06, 14.62], [12.43, 2.52, 7.87], [8.31, 13.44, 10.79], [7.29, 11.09, 2.29], [7.64, 9.13, 7.54], [4.66, 9.88, 5.39], [11.33, 5.78, 1.43], [9.12, 5.24, 3.78], [0.73, 8.11, 6.73], [8.64, 1.71, 7.32], [10.5, 13.83, 14.76], [0.81, 4.13, 14.71], [5.87, 14.18, 12.23], [7.25, 7.4, 0.13], [5.15, 7.5, 1.96], [7.36, 14.65, 14.76], [13.6, 1.01, 9.86], [6.84, 1.15, 5.39], [7.71, 2.19, 10.9], [0.48, 8.19, 14.68], [12.45, 12.93, 11.47], [12.8, 5.08, 8.71], [12.15, 10.27, 12.3], [11.6, 14.51, 5.72], [4.23, 13.32, 8.9], [11.86, 10.56, 0.1], [13.37, 13.43, 14.42], [6.62, 12.72, 7.77], [5.99, 12.29, 5.07], [10.44, 0.79, 12.81], [13.36, 12.07, 7.71], [11.72, 10.97, 3.62], [7.95, 10.78, 10.91]]}}, "density": {"method": "The volume that VASP's r²SCAN+rVV10 gave after the learned potential's quench.", "known_error": "It was about 4% under the measured density in 32 chalcogenide glasses and films.", "g_per_cm3": 4.81}, "thermal_conductivity": {"method": "Calculated by the harmonic theory of Allen and Feldman, in r²SCAN+rVV10 without spin, by our plane-wave PAW DFT code. That relaxed the cell's atoms again at its volume, to 0.003 eV/Å, and found its force constants by perturbation theory, at 300 eV and Γ. They were interpolated to 4×4×4 wavevectors, with the long-ranged forces of the Born charges. A mode's diffusivity sums its couplings to the others by the heat flux, and we gave that sum's delta function a Gaussian's standard deviation of 0.32 meV, which is four spacings of the lower half of the modes. The modes have Bose–Einstein statistics, and the structure is frozen at every temperature. Anharmonicity, the long free paths of sound waves, any electrons' heat and a film's interfaces are left out.", "known_error": "It usually reads low, and it failed its check on changes. For about 35 chalcogenide glasses and films at room temperature, it gave a median of about 0.75 of the measured value, and 0.6 to 1.15 for eight in ten. Most bulk selenides read about 0.7, as did Ge₂Sb₂Te₅, the best-measured film, while one laboratory's films and two Te-rich glasses mostly read high. It followed the changes among bulk Ge–Ga–Se glasses, but among like tellurides it did worse than assuming none. Other temperatures are unchecked, and many such glasses soften or crystallise below 600 K.", "at_300_k_w_per_m_k": 0.12, "along_x_y_and_z_at_300_k_w_per_m_k": [0.112, 0.13, 0.117], "by_temperature_w_per_m_k": {"100 K": 0.113, "150 K": 0.117, "200 K": 0.119, "250 K": 0.119, "300 K": 0.12, "400 K": 0.12, "500 K": 0.121, "600 K": 0.121}}, "dielectric_response": {"method": "Perturbation theory in r²SCAN+rVV10 by our DFT code, on one shifted k-point, with the ions' part from the harmonic modes at Γ. One soft mode can dominate that part in a cell.", "known_error": "These weren't checked against measurements, and defect levels in a quenched cell's gap can inflate them. In 99 chalcogenide cells the electronic constant was a median 6% above that of a method in VASP, and the static one 9%. In this cell, the program warned that the k-points may be too few for this response.", "electronic_dielectric_constant": 10.1, "static_dielectric_constant": 15.1, "mean_born_charges_e": {"Ge": 2.58, "Se": -1.19, "Te": 0.55}}, "run_times": ["r²SCAN+rVV10 relaxation, perturbation theory with a field and Allen–Feldman sums in our DFT code (100 atoms): 2,824 s on 16 vCPUs (AMD EPYC)."]}